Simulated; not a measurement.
{"formula": "NdSbO4", "space_group": "P2_1/c", "property": "band gap under pressure", "method": {"name": "r²SCAN, from cells of slightly less and more volume with the shape and atoms relaxed, at 0 K", "program": "our DFT code", "known_error": "In our tests of r²SCAN on nine mostly stiff crystals without moments, the gap's dE/d ln V was on average 1.0 eV from the measured one and its dE/dP 7 meV per GPa, though a soft crystal's error per GPa can be many times that; none of those tests used our PAW files with 4f in the core."}, "notes": ["With 4f held in the core, the band edges are those of the other electrons, and the real crystal may have a 4f level between them.", "The slopes leave out spin–orbit coupling, which can change them.", "The remaining notes are on the crystal's structure and ground state.", "Nd is calculated as trivalent, with its 4f electrons held in the core, so their moment and levels are left out. Its PAW file is pslibrary's, regenerated with an added f projector that was set by agreement with VASP.", "The gap in r²SCAN is usually too narrow, but the 4f levels that are left out, above all Pr's and Tb's, can really lie inside a wide gap, and make the real one narrower still.", "The ground state's values with spin–orbit coupling are our DFT code's without it, plus the changes that VASP finds in r²SCAN, since our DFT code can't add it with our PAW files that hold 4f electrons in the core."], "caution": "The crystal's structure or ground state is in some doubt; see the notes after the results.", "values": {"gap_slope_with_pressure_meV_per_GPa": 35.5, "gap_slope_with_log_volume_eV": -5.46, "least_direct_gap_slope_with_log_volume_eV": -5.16, "hydrostatic_bulk_modulus_GPa": 154}, "structure": {"cell": {"a": 7.678, "b": 5.52, "c": 7.675, "beta": 100.36}, "sites": [["Nd", "4e", 0.1508, 0.2258, 0.3994], ["Sb", "4e", 0.3365, 0.7317, 0.1987], ["O", "4e", 0.1203, 0.5237, 0.1735], ["O", "4e", 0.1729, 0.5032, 0.6298], ["O", "4e", 0.3325, 0.6417, 0.9452], ["O", "4e", 0.4398, 0.0886, 0.7968]], "relaxed_in": "r²SCAN", "starting_structure": "a calculated one from the Materials Project"}, "ground_state": {"method": "r²SCAN", "program": "our DFT code", "energy_above_hull_meV_per_atom": 0, "band_gap_eV": 3.13, "band_gap_with_spin_orbit_eV": 3.13, "magnetic_order_without_4f_moments": "none"}, "notes_on_the_results": {"notes": ["With 2% less and more volume (steps of 0.02 in ln V), and the shape and atoms relaxed, the pressure changes by +3.22 and −2.93 GPa, which is a bulk modulus of 154 GPa. Each 1% of volume changes a by 0.50%, b by 0.23% and c by 0.29%, and the angles too.", "The r²SCAN gap changes by +110 meV when squeezed and by −108 meV when stretched, so dE/d ln V is −5.46 eV and dE/dP is 35.5 meV per GPa.", "The least direct gap changes by +104 meV when squeezed and by −103 meV when stretched, so its dE/d ln V is −5.16 eV and its dE/dP is 33.6 meV per GPa.", "The remaining notes are on the crystal's structure and ground state.", "Learned potentials relaxed some other structures of this formula and put them higher, and DFT didn't calculate them, so one may still be lower."]}, "run_times": {"this_property": ["Our DFT code, r²SCAN relaxation in a fixed cell, 7 runs (24 atoms, 120 k-points): from 14 s (4 steps) to 44 s (2 steps) on 16 vCPUs, summing to 2.9 min.", "Our DFT code, r²SCAN single point with band energies, 3 runs (24 atoms, 32 k-points, bands at 58 k-points): 8 to 10 s each on 16 vCPUs (AMD EPYC), summing to 27 s.", "Together these used 53 vCPU-minutes."]}}